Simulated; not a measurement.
{"step": "Ir(EtCp)(chd)* → Ir(cyclo[C(CHCH3)CHCHCHCH])(chd)* + H*", "covered_by": "NH*, 9 in the cell, or 5.6 a nm²", "abbreviations": {"EtCp": "ethylcyclopentadienyl, C7H9", "chd": "1,3-cyclohexadiene, C6H8"}, "face": "Ir(111)", "about": "Part of a network of reactions for the thermal atomic layer deposition of Ir on itself. The slab was cut from the crystal at rev-vdW-DF2's lattice (a = 3.859 Å), and is 11.1 Å thick, with its lowest 67% of atoms held. In rev-vdW-DF2's tests of this slab with Cl, CO and an adatom, a finer k-mesh than the energies' moved an energy of adsorption by up to 0.02 eV (1.0%), a wider cell (where the site was the same) by 0.05 eV (2.3%), and more held layers by 0.06 eV (2.9%), where the percentages are of those energies' mean size.", "method": "Plane-wave PAW DFT in our DFT code. rev-vdW-DF2 made the structures and vibrations, from starts that learned potentials proposed, and r²SCAN+rVV10, optB88-vdW and RPBE are single points on those structures. optB88-vdW is close kin to rev-vdW-DF2, so their agreement shows little. RPBE has no dispersion, so it binds large fragments too weakly, to the slab and to each other. A star marks what is adsorbed. Energies are electronic, with no zero-point energy unless they say so. PET-MAD ran with D3 dispersion. The slab is Ir150, with its lowest 100 atoms held, in a cell of 1.61 nm² by 32.5 Å, with a dipole correction. Its k-mesh is 2×2 shifted for structures and 3×3 shifted for energies, which are extrapolated from a Gaussian smearing of 0.2 eV. Each energy had a search for lower electronic states. rev-vdW-DF2's also tested for a magnet, and the other methods have spin only where it found one. In a bond or a structure the slab's atoms are marked (s) and the layer's (l), and z is from the slab's highest atom under the layer alone. Atoms count as bonded within 1.22 times the sum of their covalent radii plus 0.1 Å, and hollows of different stacking aren't told apart. Wavenumbers are with the slab held still, so by the reduced mass the stretch of a bond to one of its atoms is too low, by up to about half where that atom is much the lighter. The layer is held still too, so the stretch of a heavy atom's bond to one of its light atoms can be several times too low. The layer's copies are spectators, and whatever the equation names is added to them. Every structure has that same count, which stay whole on the slab but are arranged anew, and its energy is taken against the layer alone, as its own search arranged it, which needn't be the lowest way. What is added can squeeze the spectators into the rest of a small cell, which can cost more than on a wide face at this coverage. Only a metal atom that is added, bare or in a complex, may bond to spectators, and not if one of its ligands is their like. Any other bond to one counts as another species, and so as another step. Whether such a layer would form, or last at a process's temperature, isn't tested here. Each reactant and product is at its lowest found, in a cell of its own with the whole layer. But Ir(EtCp)(chd)* was sought by landing the free molecule, so a lower form may lie behind a barrier. A path may pass through such a form, and the values still count from the given one.", "the_layer_alone_in_rev-vdW-DF2": {"copies_by_their_bonds": {"N to 3 Ir": 9}}, "search": "The learned potential PET-MAD began 18 scans and 40 guesses with the bonds half made, tried tops in 112 further arrangements of the spectators, and refined the lowest. DFT tried 3 of its lowest paths, and a lower one may exist. Moves between sites, of the spectators too, are taken to be faster than the step.", "known_errors": ["Against 15 barriers of small molecules on Ru, Rh, Ir and NiAl, derived from measurements (three are those of functionals that match molecular beams, one of them RPBE), the mean absolute error was 0.41 eV (46% of the mean size) in rev-vdW-DF2, 0.50 (55%) in r²SCAN+rVV10, 0.35 (39%) in optB88-vdW and 0.16 (18%) in RPBE. On average rev-vdW-DF2 put the 7 from the gas 0.56 eV (77%) too low, the 5 splittings on the surface 0.29 eV (31%) too low and the 3 recombinations 0.28 eV (22%) too high. In rev-vdW-DF2, 29 differences between them of over 0.2 eV (0.87 on average) were 58% off, and 86% had the right sign. So rev-vdW-DF2 missed our pass mark (0.2 eV and 25%, with differences under 50% off and 85% right in sign). RPBE met it. Trends between faces are barely tested. No measured case had a halogen, a precursor or a large ligand, or was on Mo or a silicide.", "In all 26 whole reactions that were checked against tabulated enthalpies (of metal halides, carbonyls and RuO₄), all four methods put the way from the gaseous precursor to the film too far uphill, by a mean 1.6 to 1.9 eV a molecule (47% to 57% of the mean size). Their spread doesn't show this error, and how it's shared among the steps is unknown.", "That check is of clean faces. Among spectators only two values were checked, water's binding among O on Ru and CO's barrier to burning among O on Rh (with 0.44 of a layer, against the measured 0.5), and the mean absolute error was 0.18 eV (20% of the mean size) in rev-vdW-DF2, 0.33 (37%) in r²SCAN+rVV10, 0.18 (21%) in optB88-vdW and 0.27 (30%) in RPBE. These are too few for a pass.", "A lower arrangement may exist. A fragment that is no step's reactant has seldom had such a start.", "Of 161 random states and tops on covered faces, a search twice as long from another seed found one lower by over 0.1 eV for 29 (18%), by 1.12 eV at most, and only a higher one for 25. It found one for 1 of the 2 that had none.", "In 14 random cases with no spin in the narrower cells, VASP's r²SCAN+rVV10 gave the saddles' heights over their two ends within 0.008 eV of this program's on average (1.0% of their mean size), and 0.04 eV at worst."], "outcome": "The top is a saddle that was converged on DFT's forces, with a negative curvature along its mode. DFT relaxations from its two sides gave the structures before and after it. Those could stop at 0.05 eV/Å, so either may be a shelf and no true minimum.", "top_above_the_reactants_eV": {"covered": {"r²SCAN+rVV10": 1.31, "optB88-vdW": 1.54, "RPBE": 1.65}, "clean": {"rev-vdW-DF2": 0.61, "r²SCAN+rVV10": 0.62, "optB88-vdW": 0.73, "RPBE": 0.77}}, "top_above_the_free_molecule_eV": {"covered": {"r²SCAN+rVV10": 0.27, "optB88-vdW": 0.53, "RPBE": 2.15, "signs": "agree"}, "clean": {"rev-vdW-DF2": -0.68, "r²SCAN+rVV10": -1.09, "optB88-vdW": -0.66, "RPBE": 1.32}}, "rise_of_the_top_from_the_clean_face_eV": {"r²SCAN+rVV10": 1.35, "optB88-vdW": 1.19, "RPBE": 0.84, "signs": "agree"}, "rates": {"about": "By transition-state theory, at kT/h over the highest in free energy of the top and the two sides, with no tunnelling, diffusion or count of equivalent paths. Where two fragments meet, a constant is per site, and is to be multiplied by both coverages. The adsorbate's atoms vibrate harmonically on a rigid slab, with imaginary modes and those under 50 cm⁻¹ raised to that, which understates the entropy of what is loosely bound. They leave out the layer's own vibrations and the entropy of its arrangements. The products apart have no energy here, so no rise to them is counted.", "°C": [200, 300, 400], "forward": {"rev-vdW-DF2_zero_point_change_to_the_top_eV": -0.15, "rev-vdW-DF2_prefactor_over_the_top_at_300_°C_per_s": "1.7e+12", "log10_rate_constant_per_s": {"rev-vdW-DF2": [-1.0, 1.3, 3.0], "r²SCAN+rVV10": [-0.2, 2.0, 3.6], "optB88-vdW": [-2.6, 0.0, 1.9], "RPBE": [-3.8, -1.0, 1.0], "range": [3.6, 3.0, 2.6], "range_without_RPBE": [2.4, 2.0, 1.7]}}, "from_the_gas": {"about": "Of an ideal gas that is trapped at every collision, and then either leaves or takes this step, on 15 sites a nm². It assumes a free way to where the path begins, which may be a ready hole in the layer, so the real chance may be orders of magnitude lower.", "collisions_per_site_and_s_at_10_Pa": [4200.0, 3800.0, 3500.0], "log10_chance_per_collision_if_the_way_in_is_free": {"rev-vdW-DF2": [-10.8, -9.7, -9.0], "r²SCAN+rVV10": [-7.3, -6.8, -6.5], "optB88-vdW": [-10.0, -9.1, -8.4], "RPBE": [-27.4, -23.4, -20.6], "range": [20.1, 16.6, 14.1], "range_without_RPBE": [3.5, 2.9, 2.5]}}}, "in_rev-vdW-DF2": {"apart": {"Ir(EtCp)(chd)*": "no bond to the slab"}, "along_the_path": {"before": {"eV_against_the_top_on_the_structures_mesh": -0.8, "parting_C6–H8_Å": 1.12, "bonded": "no bond to the slab"}, "top": {"eV_against_the_top_on_the_structures_mesh": 0.0, "parting_C6–H8_Å": 1.57, "bonded": "C to 1 Ir; H to 1 Ir"}, "after": {"eV_against_the_top_on_the_structures_mesh": -0.47, "parting_C6–H8_Å": 2.33, "bonded": "C to 1 Ir; H to 2 Ir"}}, "at_the_top": {"bonds_to_the_slab_Å": {"C6–Ir(s)": [2.42], "H8–Ir(s)": [1.66]}, "own_bonds_Å": {"C2–C6": 1.52, "Ir1–C9": 2.3, "C6–C9": 1.48, "Ir1–C10": 2.2, "C9–C10": 1.44, "Ir1–C12": 2.19, "C10–C12": 1.44, "Ir1–C14": 2.2, "C12–C14": 1.44, "Ir1–C16": 2.29, "C9–C16": 1.44, "C14–C16": 1.44, "Ir1–C18": 2.12, "Ir1–C20": 2.13, "C18–C20": 1.44, "Ir1–C22": 2.15, "C20–C22": 1.45, "C22–C24": 1.52, "C24–C27": 1.54, "Ir1–C30": 2.14, "C18–C30": 1.45, "C27–C30": 1.52}, "bader_charge_e": -0.02, "bader_charges_e": {"Ir1": 0.51, "C2": 0.02, "C6": -0.06, "C9": -0.05, "C10": -0.11, "C12": -0.11, "C14": -0.13, "C16": -0.1, "C18": -0.11, "C20": -0.11, "C22": -0.08, "C24": 0.06, "C27": 0.06, "C30": -0.08}, "work_function_eV": {"the_layer_alone": 3.59, "with_it": 3.61}, "wavenumbers_cm-1": "873i 23 31 38 42 53 69 73 116 127 155 202 210 231 255 300 333 359 396 410 435 449 467 512 533 559 593 617 633 662 773 786 792 812 824 840 845 853 857 863 877 890 916 927 974 990 996 1003 1014 1016 1030 1037 1043 1074 1088 1119 1164 1184 1222 1224 1237 1280 1292 1306 1332 1341 1346 1375 1376 1393 1398 1419 1433 1433 1448 1450 1878 2895 2910 2911 2951 2971 2971 2989 2998 3007 3026 3067 3074 3083 3124 3140 3146", "to_the_nearest_spectators_Å": ["H13–H(l) 2.26", "C14–H(l) 2.55", "H7–N(l) 3.13"], "structure_Å": "Ir1 0.00 0.00 5.12; C2 -0.94 3.10 3.00; H3 -0.60 4.00 2.47; H4 -0.60 3.15 4.05; H5 -2.04 3.12 2.99; C6 -0.37 1.85 2.34; H7 0.71 1.95 2.20; H8 -1.49 1.81 1.25; C9 -0.69 0.58 3.01; C10 0.13 -0.61 3.01; H11 1.07 -0.72 2.48; C12 -0.53 -1.64 3.76; H13 -0.21 -2.66 3.90; C14 -1.75 -1.06 4.29; H15 -2.47 -1.56 4.92; C16 -1.85 0.29 3.81; H17 -2.66 0.99 4.03; C18 1.17 1.44 6.16; H19 1.26 2.47 5.81; C20 0.07 1.01 6.99; H21 -0.72 1.70 7.31; C22 0.06 -0.41 7.23; H23 -0.85 -0.82 7.67; C24 1.34 -1.12 7.65; H25 1.19 -2.21 7.56; H26 1.55 -0.92 8.71; C27 2.51 -0.67 6.76; H28 3.32 -0.23 7.37; H29 2.95 -1.52 6.22; C30 2.02 0.35 5.74; H31 2.73 0.59 4.95; Ir(s) -0.49 1.77 -0.07; H(l) 0.86 -3.61 2.15; H(l) -3.12 -1.25 2.15; N(l) 3.47 0.93 1.12"}}, "notes": ["Ir(EtCp)(chd)* is bound differently on the clean face (C to 1 Ir), so the two faces' values are of unlike states.", "In RPBE the reactant lies above the free molecule at this structure, so barriers and rates from that state mean little there."], "run_times": ["a search for a fragment's layers with the learned potential PET-MAD (200 atoms): 5,851 s on 16 vCPUs (AMD EPYC).", "anneals by molecular dynamics, and relaxations with a learned potential, and not DFT (168 atoms): 184 s on one shared H100.", "relaxations with a learned potential, and not DFT (168 atoms): 2 s on one shared H100.", "rev-vdW-DF2 relaxation of a slab in our DFT code, 5 runs (168 atoms): 226 to 523 s each on 16 vCPUs (AMD EPYC, Intel Xeon).", "a run of our DFT code that needed more memory, 9 runs (168 to 199 atoms): 298 to 3,669 s each on 16 vCPUs (AMD EPYC, Intel Xeon).", "rev-vdW-DF2 single point on a slab in our DFT code, with a search for lower electronic states, 2 runs (168 atoms): 1,034 to 1,170 s each on 32 vCPUs (AMD EPYC).", "a search for a fragment's poses with the learned potential PET-MAD (181 atoms): 1,815 s on 16 vCPUs (AMD EPYC).", "a search for a step's saddles with the learned potential PET-MAD, 2 runs (181 to 199 atoms): 2,364 to 4,402 s each on 16 vCPUs (AMD EPYC).", "a search for a fragment's poses among spectators with the learned potential PET-MAD (199 atoms): 1,048 s on 16 vCPUs (Intel Xeon).", "rev-vdW-DF2 search for a saddle and its ends in our DFT code, with the learned potential PET-MAD choosing the steps (199 atoms): 7,444 s on 32 vCPUs (AMD EPYC).", "r²SCAN+rVV10 single point on a slab in our DFT code, with a search for lower electronic states, 2 runs (168 to 199 atoms): 865 to 1,431 s each on 16 vCPUs (AMD EPYC, Intel Xeon).", "optB88-vdW single point on a slab in our DFT code, with a search for lower electronic states, 2 runs (168 to 199 atoms): 313 to 1,111 s each on 16 vCPUs (AMD EPYC, Intel Xeon).", "RPBE single point on a slab in our DFT code, with a search for lower electronic states, 2 runs (168 to 199 atoms): 267 to 285 s each on 16 vCPUs (AMD EPYC).", "rev-vdW-DF2 single point on a slab in our DFT code, with a search for lower electronic states (168 atoms): 105 s on 16 vCPUs (AMD EPYC).", "a run of our DFT code that needed more memory (199 atoms): 884 s on 32 vCPUs (AMD EPYC).", "rev-vdW-DF2 single point on a slab in our DFT code, with a search for lower electronic states (199 atoms): 928 s on 60 vCPUs (AMD EPYC).", "rev-vdW-DF2 force constants of an adsorbate by finite differences in our DFT code, 6 runs (199 atoms): 1,834 to 2,631 s each on 32 vCPUs (AMD EPYC)."]}